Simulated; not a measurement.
{"formula": "Y2Pt4ZnAl3", "space_group": "P-4m2", "property": "Bader charges", "method": {"name": "r²SCAN, with Bader's analysis of the density", "program": "our DFT code", "known_error": "In our tests on over 100 crystals, our DFT code's and VASP's mean charges of an element differed by 0.01 e in the median, and by about 0.3 e at most, in perchlorates, where our DFT code's match a calculation with all the electrons."}, "notes": ["Sites are numbered by element in the order of the structure's list, and are given only where an element's atoms differ by 0.05 e or more.", "A Bader charge is not an oxidation state: in a salt it's usually smaller, and in an alloy it also counts how the atoms share the space.", "Our own script averages the atoms' charges, and gives any maximum of the density on a bond between two like atoms of a non-metal or metalloid to those atoms.", "Electrons between the atoms, as in an electride, count as an atom's unless the density has a maximum there.", "The values leave out spin–orbit coupling."], "values": {"mean_charges_e": {"Y": 1.83, "Pt": -2.37, "Zn": 0.23, "Al": 1.86}, "charges_of_unlike_sites_e": {"Pt1": -1.98, "Pt2": -1.98, "Pt3": -2.76, "Al1": 1.76, "Al2": 1.91}, "mean_basin_volumes_Å3": {"Y": 15.4, "Pt": 29.0, "Zn": 13.8, "Al": 7.0}}, "structure": {"cell": {"a": 4.099, "c": 10.788}, "sites": [["Y", "2g", 0, 0.5, 0.2544], ["Pt", "1a", 0, 0, 0], ["Pt", "1b", 0.5, 0.5, 0], ["Pt", "2g", 0, 0.5, 0.6428], ["Zn", "1c", 0.5, 0.5, 0.5], ["Al", "1d", 0, 0, 0.5], ["Al", "2g", 0, 0.5, 0.8695]], "relaxed_in": "r²SCAN", "starting_structure": "a calculated one from the Alexandria database"}, "ground_state": {"method": "r²SCAN", "program": "our DFT code", "energy_above_hull_meV_per_atom": 23, "magnetic_order": "none"}, "run_times": {"this_property": ["Our DFT code, r²SCAN single point with Bader charges (10 atoms, 486 k-points): 35 s on 4 vCPUs (AMD EPYC)."]}}